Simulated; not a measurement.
{"formula": "ScZnAl2", "space_group": "Cmcm", "property": "plasma frequency and Fermi velocity", "method": {"name": "r²SCAN", "program": "The DFT code and BoltzTraP2 26.3.1", "known_error": "In our tests on 28 metals, its plasma frequencies missed the measured ones by 13% in the median and were mostly too high, most of all in the magnets Fe and FeSn, at 1.7 and 2.6 times the measured."}, "notes": ["BoltzTraP2 interpolated the bands from 266 irreducible k-points. The sums over the Fermi surface are at 300 K, without spin–orbit coupling. The plasma frequency is Drude's, unscreened. All electrons are taken to have one mean free path λ, which isn't calculated. Correlations that make electrons heavier are left out."], "caution": "The crystal's structure or ground state is in some doubt; see the notes after the results.", "structure": {"cell": {"a": 5.858, "b": 9.917, "c": 4.632}, "sites": [["Sc", "4c", 0, 0.1652, 0.25], ["Zn", "4c", 0, 0.6647, 0.25], ["Al", "8g", 0.2341, 0.4205, 0.25]], "relaxed_in": "r²SCAN", "starting_structure": "a calculated one from the Open Quantum Materials Database"}, "values": {"plasma_frequency_eV": 4.68, "rms_fermi_velocity_1e5_m_per_s": 7.17, "resistivity_times_mean_free_path_1e-16_ohm_m2": 17.0, "lowest_plasma_frequency_eV": 4.51, "highest_plasma_frequency_eV": 4.78, "resistivity_times_mean_free_path_along_best_axis_1e-16_ohm_m2": 16.0, "resistivity_times_mean_free_path_along_worst_axis_1e-16_ohm_m2": 18.0}, "ground_state": {"method": "r²SCAN", "program": "dft", "energy_above_hull_meV_per_atom": 49, "magnetic_order": "none"}, "notes_on_the_results": {"notes": ["The plasma frequency is 4.78 eV along a, 4.75 along b and 4.51 along c, with a root mean square of 4.68. On their own k-mesh, these sums have 0.27 states per eV and atom at the Fermi level.", "The resistivity times λ is 16.0 × 10⁻¹⁶ Ω m² along c, 17.1 along a and 18.0 along b, with a harmonic mean of 17.0.", "The remaining notes are on the crystal's structure and ground state.", "Another structure of this formula, one from Alexandria in space group P4/mmm, lies 46 meV per atom below the crystal."]}, "run_times": {"this_property": ["r²SCAN single point with band energies (8 atoms, 336 k-points, bands at 105 k-points): 12 s on 4 vCPUs (Intel Xeon).", "r²SCAN single point with band energies, 2 runs (8 atoms, 336 k-points): 11 s (bands at 266 k-points) and 11 s (bands at 320 k-points) on 16 vCPUs (Intel Xeon).", "BoltzTraP2, band interpolation and Boltzmann transport, 2 runs (8 atoms, 5 bands): 8 s (105 irreducible k-points) and 11 s (266 irreducible k-points) on 4 vCPUs (AMD EPYC).", "Together these used 7.9 vCPU-minutes."]}}